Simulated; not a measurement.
{"formula": "BaMg9Zn2", "space_group": "I4_1/amd", "property": "electric field gradients and quadrupole couplings", "method": {"name": "r²SCAN", "program": "dft", "known_error": "In our tests on 74 crystals, 83 quadrupole couplings of various elements lay typically 10% from the measured ones, and within 25% four times in five, though small ones can be far off."}, "notes": ["The gradients are for atoms at rest. Vzz is the tensor's principal value of largest size. A coupling is the size of eQVzz/h, for the isotope's tabulated quadrupole moment Q (Stone, IAEA, INDC(NDS)-0833, 2021). A site's number counts its element's sites in the structure's order."], "caution": "Some of these results are doubtful; see the notes after them.", "structure": {"origin_choice": 2, "cell": {"a": 12.08, "c": 7.763}, "sites": [["Ba", "4a", 0, 0.75, 0.125], ["Mg", "4b", 0, 0.25, 0.375], ["Mg", "32i", 0.1241, 0.0497, 0.1918], ["Zn", "8d", 0, 0, 0.5]], "relaxed_in": "r²SCAN", "starting_structure": "a calculated one from the Alexandria database"}, "values": {"sites": {"Ba": {"Vzz_1e21_V_per_m2": -2.37, "asymmetry": 0.0, "isotope": "137Ba", "quadrupole_coupling_size_MHz": 13.5, "highest_NQR_line_MHz": 6.75}, "Mg1": {"Vzz_1e21_V_per_m2": 0.09, "asymmetry": 0.0, "isotope": "25Mg", "quadrupole_coupling_size_MHz": 0.444, "highest_NQR_line_MHz": 0.133}, "Mg2": {"Vzz_1e21_V_per_m2": -0.57, "asymmetry": 0.68, "isotope": "25Mg", "quadrupole_coupling_size_MHz": 2.73, "highest_NQR_line_MHz": 0.761}, "Zn": {"Vzz_1e21_V_per_m2": -2.2, "asymmetry": 0.89, "Vzz_axis": "at right angles to c", "isotope": "67Zn", "quadrupole_coupling_size_MHz": 6.48, "highest_NQR_line_MHz": 1.74}}}, "ground_state": {"method": "r²SCAN", "program": "dft", "energy_above_hull_meV_per_atom": 0, "magnetic_order": "none"}, "notes_on_the_results": {"notes": ["At Ba, Mg1 and Mg2, a coarser mesh of k-points may change the gradient by up to a quarter, or by 0.04 × 10²¹ V/m² where it is small.", "Where the asymmetry is near 1, Vzz's sign and axis say little."]}, "run_times": {"this_property": ["r²SCAN single point with electric field gradients, 2 runs (24 atoms): 19 s (160 k-points) and 42 s (360 k-points) on 16 vCPUs (Intel Xeon)."]}}